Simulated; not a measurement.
{"formula": "K3NpF8", "space_group": "I4/mmm", "property": "magnetic ground state among collinear orders", "method": {"name": "r²SCAN", "program": "dft", "known_error": "On compounds of Ce, Yb and the actinides in our tests, it told rightly whether a magnet has a net moment or is an antiferromagnet in 29 of 41, and gave moments to 30 of 43 that have no magnetic order."}, "notes": ["The moments are spins alone, and a site's is that within a sphere whose radius is about 0.4 of its atom's shortest bond.", "The values with spin–orbit coupling rest on a further run, with no atom moved and the spins started along c. All the others leave it out. A small change in an actinide's spin doesn't show that the coupling matters little.", "A partly filled 5f shell has several states in r²SCAN, and a calculation can end in one that is up to 0.1 eV per atom above the lowest, with another gap and another ranking of the magnetic orders.", "The moments on neptunium are the spins alone, without the orbital moment, which opposes the spin and is usually as large or larger. The real moments on neptunium, and their order, may be quite different, or they may vanish.", "r²SCAN puts the filled 5f levels of neptunium too high and the empty ones too low, so the real gap may be much wider than r²SCAN's, as it was by 1.5 to 2 eV in our tests of three dioxides."], "caution": "Some of these results are doubtful; see the notes after them.", "structure": {"cell": {"a": 5.91, "c": 11.645}, "sites": [["K", "2a", 0, 0, 0], ["K", "4d", 0, 0.5, 0.25], ["Np", "2b", 0, 0, 0.5], ["F", "16m", 0.2144, 0.2144, 0.3919]], "relaxed_in": "r²SCAN", "starting_structure": "a calculated one, made by putting other elements into a structure from the Materials Project or the Crystallography Open Database and relaxing it with the learned potential PET-OMat"}, "values": {"magnetic_order": "ferromagnetic", "kind_of_order_is_decided_in_this_method": false, "net_moment_μB_per_formula_unit": 2.0, "magnetisation_T": 0.11, "site_moments_μB": {"Np": 1.79}, "with_spin_orbit": {"sizes_of_spin_moments_μB": {"Np": 1.68}, "net_spin_moment_μB_per_formula_unit": 1.89}, "without_it_on_the_same_k_points": {"sizes_of_spin_moments_μB": {"Np": 1.79}, "net_spin_moment_μB_per_formula_unit": 2.0}, "list_of_orders": [{"order": "spins opposed in none of the Np–Np pairs at 5.91 Å and all at 7.17 Å", "energy_meV_per_magnetic_atom": -0.1}, {"order": "parallel spins", "energy_meV_per_magnetic_atom": 0}, {"order": "spins opposed in half of the Np–Np pairs at 5.91 Å and half at 7.17 Å", "energy_meV_per_magnetic_atom": 0.0}, {"order": "spins opposed in all of the Np–Np pairs at 5.91 Å and half at 7.17 Å", "energy_meV_per_magnetic_atom": 0.3}]}, "ground_state": {"method": "r²SCAN", "program": "dft", "energy_above_hull_meV_per_atom": 0}, "notes_on_the_results": {"notes": ["By their coarse meshes of k-points, the list's energies can be several meV off.", "The lowest orders that were compared lie within 1 meV per magnetic atom of each other, so in this method the crystal would order only below about 10 K, if at all, unless other pairs of spins couple more strongly.", "The magnetic order is undecided, since the lowest states are too close to rank with confidence. One of them has opposed spins and no net moment, and the values are for another.", "This is the lowest state found from five collinear starts. The list's distances and energies, per Np, are from rougher runs with fewer k-points, on the structure relaxed from parallel spins. With the full k-points, and relaxed only where that promised a gain, the best other state lies within 0.1 meV per Np of it. The list leaves out the state without moments, which lies at +1617."]}}